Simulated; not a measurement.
{"title": "Infrared bands before and after a step. Si₂H₆(g) → Si₂H₅* + H*, at the two atoms of one dimer (bare Si and bare Si) on Si₀.₇₅Ge₀.₂₅(001)-2×1", "sort": "dissociative adsorption", "process": "epitaxy on Si₀.₇₅Ge₀.₂₅ from the vapour, or its doping, pretreatment or contamination", "equation": "Si₂H₆(g) → Si₂H₅* + H*", "surface": "Si₀.₇₅Ge₀.₂₅(001)-2×1: rows of dimers, eight to a cell. It is clean. The site is the two atoms of one dimer (Si and Si), which are bare. In the equation, * marks a group on the surface.", "molecules": ["disilane"], "series": [{"series": "dissociative adsorption, as the crystal changes (reaction: Si₂H₆(g) → Si₂H₅* + H*; face: (001)-2×1; cover of the other sites: none; site: the two atoms of one dimer)", "what_changes": "the crystal", "here": "Si₀.₇₅Ge₀.₂₅, at the two atoms of one dimer (bare Si and bare Si)"}, {"series": "dissociative adsorption, as the strain changes (reaction: Si₂H₆(g) → Si₂H₅* + H*; crystal: Si₀.₇₅Ge₀.₂₅; face: (001)-2×1; cover of the other sites: none; at the two atoms of one dimer (bare Si and bare Si))", "what_changes": "the strain", "here": "none"}, {"series": "dissociative adsorption, as the reaction changes (crystal: Si₀.₇₅Ge₀.₂₅; face: (001)-2×1; cover of the other sites: none; at the two atoms of one dimer (bare Si and bare Si))", "what_changes": "the reaction", "here": "Si₂H₆(g) → Si₂H₅* + H*"}], "method": {"structures": "The slab has 7 atomic layers, and was built at the weighted mean of the r²SCAN+rVV10 lattice constants of Si and Ge. Its atoms are in one fixed random arrangement, apart from the site's, and other arrangements would give other values. Its lowest two layers are held, as is the underside's ending of H. The top's reconstruction and cover were chosen, and weren't tested against others. A learned potential (or in a few steps a rule) proposed the step's product, and r²SCAN+rVV10 in our DFT code relaxed it and the surface before the step. Lower forms may exist. The periodic cell is 15.53 by 15.53 Å at 90°, with about 10 Å of vacuum along z. For this record each method relaxed all but the 64 held atoms again, in that same cell, by our quasi-Newton optimiser on VASP's forces, to 0.015 eV/Å unless a doubt says otherwise.", "dft": "Plane-wave PAW DFT in VASP 6.6.1, with a cutoff of 520 eV, the single k-point (0.25, 0.25), Gaussian smearing of 0.02 eV, a dipole correction, and no spin unless a note says so. The slab's Ge has no semicore shells, but for some or all of the atoms that move. A value is r²SCAN+rVV10's unless it names another method.", "vibrations": "Each method's force constants are from central differences of its forces, at ±0.03 Å, or ±0.015 Å for an H on C, N, O, F or another H. Only the atoms whose positions are listed move: the added and the reacting groups, some other groups whose bond to H the step stretches, shortens or turns, and some of the atoms that hold them. The others are held in place, and atoms that a translation of the slab relates share their constants.", "bands": "A band gathers nearby modes with one assignment, and gives their summed intensity and their mean wavenumber, weighted by the intensities of r²SCAN+rVV10's modes. Another method's modes, and those with every moving H replaced by D, are matched by overlap, and left out where that is poor. Modes under 300 cm⁻¹ aren't given, nor the slab's own, nor most that are dark because like groups move out of phase. A band's coupling is the kinetic energy that the held neighbours would have as free masses, as a share of its own. It's stated from 4%, where the band is less sure, and the band is left out from 8%, or from 30% for a ligand's own motion. Some that are given still lie among the slab's own phonons, and would mix with them.", "assignments": "Our code makes the assignments, by each bond's share of the potential energy and the bends' kinetic energies. Shares are rough for bends, and for bonds in a ring or a bridge, so a name with a share under half is unsure too. “On” lists a group's bonded neighbours, and a dash says nothing of a bond's order. Symmetric and antisymmetric compare a bridge's bonds to like atoms, and otherwise the like bonds of the atom that is named first. A force constant is the Cartesian one between the bond's two atoms, along the bond, and not a valence one.", "intensities": "An intensity is the usual double-harmonic one, per mole of cells, for only the named directions of the field. The normal one is from the slope of the whole cell's dipole, so it includes the slab's screening, and is that for a field in the vacuum. That slope is found from the forces in fields of ±0.1 V/Å. The in-plane one sums both directions, from PBEsol's Born charges by perturbation theory, with no dipole correction. These are rough on so few k-points, and what their sum misses zero by is taken off the slab's own heavy atoms. ", "anharmonicity": "“With anharmonicity” is an estimate for stretches of H, which takes each bond as a Morse oscillator whose exponent is from DFT's forces at ±0.06 Å, with one exponent for all of a carbon's H. It's rough for hydrogen-bonded groups."}, "known_errors": ["Against 31 measured bands of groups on semiconductors, r²SCAN+rVV10's wavenumbers (with anharmonicity for stretches of H, and otherwise harmonic) are a median 0.6% off, or 12 cm⁻¹, with 12 too high. 30 are within 6%, and the worst is 7% off. Of 23 differences of 20 cm⁻¹ or more between like bands, 23 have the right sign, and their median error is 30%. That passed our marks, which were a median of 2.5%, nine in ten within 6%, four signs in five, and differences to 50%.", "Intensities weren't checked on surfaces. In 21 measured bands of 8 small gases, r²SCAN+rVV10's are a median 18% off, and lie between 0.7 and 1.6 times the measured ones, which are themselves unsure by 10 to 20%.", "On 10 structures, letting one more shell of atoms move moved the bands above 1200 cm⁻¹ by a median of under 0.1% (at most 0.9%), and moved or split the lower ones by a median 0.7% (at most 7.4%). The former's intensities of over 10 km/mol changed by a median of under 1% (at most 87%).", "On 10 structures, a cutoff of 800 eV with finer grids (or on a metal a finer k-mesh and semicore shells) moved the bands above 1200 cm⁻¹ by a median 0.4% (at most 0.9%), and moved or split the lower ones by a median 0.2% (at most 2.1%). The former's intensities of over 10 km/mol changed by a median 3% (at most 25%).", "Wavenumbers are unscaled, and are for this one structure at rest, with its periodic images moving in phase. Overtones, Fermi resonances, line widths, temperature, other conformers and sites, and coupling to groups that are held are all left out."], "after_the_step": {"moving_atoms": "Si₄H₆", "modes_given": "19 of 30", "bands": [{"assignment": "antisymmetric Si–H stretch of SiH₂ on Si", "at": "Si145", "modes": 1, "harmonic_per_cm": {"r²SCAN+rVV10": 2217, "rev-vdW-DF2": 2143, "PBEsol": 2133}, "with_anharmonicity_per_cm": 2139, "harmonic_with_D_per_cm": 1602, "normal_intensity_km_per_mol": {"r²SCAN+rVV10": 42, "rev-vdW-DF2": 45, "PBEsol": 14}, "in_plane_intensity_km_per_mol": {"PBEsol": 41}, "bond_Å": {"r²SCAN+rVV10": 1.485, "rev-vdW-DF2": 1.497, "PBEsol": 1.502}, "force_constant_eV_per_Å2": 16.8}, {"assignment": "symmetric Si–H stretch of SiH₂ on Si", "at": "Si145", "modes": 1, "harmonic_per_cm": {"r²SCAN+rVV10": 2186, "rev-vdW-DF2": 2108, "PBEsol": 2079}, "with_anharmonicity_per_cm": 2103, "harmonic_with_D_per_cm": 1565, "normal_intensity_km_per_mol": {"r²SCAN+rVV10": 4.4, "rev-vdW-DF2": 4.2, "PBEsol": 0.1}, "in_plane_intensity_km_per_mol": {"PBEsol": 7.4}, "bond_Å": {"r²SCAN+rVV10": 1.484, "rev-vdW-DF2": 1.497, "PBEsol": 1.504}, "force_constant_eV_per_Å2": 16.7}, {"assignment": "Si–H stretch of SiH₂ on two Si", "at": "Si146", "modes": 2, "harmonic_per_cm": {"r²SCAN+rVV10": 2182, "rev-vdW-DF2": 2107, "PBEsol": 2120}, "range_per_cm": [2173, 2205], "by_field_per_cm": {"normal": 2190, "in_plane": 2182}, "with_anharmonicity_per_cm": 2104, "harmonic_with_D_per_cm": 1567, "normal_intensity_km_per_mol": {"r²SCAN+rVV10": 12, "rev-vdW-DF2": 12, "PBEsol": 35}, "in_plane_intensity_km_per_mol": {"PBEsol": 83}, "bond_Å": {"r²SCAN+rVV10": 1.488, "rev-vdW-DF2": 1.5, "PBEsol": 1.502}, "force_constant_eV_per_Å2": 16.4}, {"assignment": "Si–H stretch of SiH on Ge and two Si", "at": "Si11", "modes": 1, "harmonic_per_cm": {"r²SCAN+rVV10": 2151, "rev-vdW-DF2": 2069, "PBEsol": 2083}, "with_anharmonicity_per_cm": 2071, "harmonic_with_D_per_cm": 1547, "normal_intensity_km_per_mol": {"r²SCAN+rVV10": 10, "rev-vdW-DF2": 11, "PBEsol": 8.5}, "in_plane_intensity_km_per_mol": {"PBEsol": 6.1}, "bond_Å": {"r²SCAN+rVV10": 1.494, "rev-vdW-DF2": 1.507, "PBEsol": 1.508}, "force_constant_eV_per_Å2": 16.0}, {"assignment": "antisymmetric stretch of H on two Si", "at": "H152", "modes": 1, "harmonic_per_cm": {"r²SCAN+rVV10": 1777, "rev-vdW-DF2": 1726, "PBEsol": 1718}, "harmonic_with_D_per_cm": 1272, "normal_intensity_km_per_mol": {"r²SCAN+rVV10": 99, "rev-vdW-DF2": 80, "PBEsol": 64}, "in_plane_intensity_km_per_mol": {"PBEsol": 800}}, {"assignment": "symmetric stretch of H on two Si", "at": "H152", "share_percent": 70, "modes": 1, "harmonic_per_cm": {"r²SCAN+rVV10": 1002, "rev-vdW-DF2": 946, "PBEsol": 986}, "harmonic_with_D_per_cm": 719, "normal_intensity_km_per_mol": {"r²SCAN+rVV10": 14, "rev-vdW-DF2": 13, "PBEsol": 13}, "in_plane_intensity_km_per_mol": {"PBEsol": 50}}, {"assignment": "scissor of SiH₂ on two Si", "at": "Si146", "share_percent": 76, "mixed_with": "scissor of SiH₂ on Si (22%)", "modes": 1, "harmonic_per_cm": {"r²SCAN+rVV10": 912, "rev-vdW-DF2": 881, "PBEsol": 861}, "harmonic_with_D_per_cm": 663, "normal_intensity_km_per_mol": {"r²SCAN+rVV10": 46, "rev-vdW-DF2": 42, "PBEsol": 38}, "in_plane_intensity_km_per_mol": {"PBEsol": 94}}, {"assignment": "scissor of SiH₂ on Si", "at": "Si145", "share_percent": 74, "mixed_with": "scissor of SiH₂ on two Si (23%)", "modes": 1, "harmonic_per_cm": {"r²SCAN+rVV10": 896, "rev-vdW-DF2": 866, "PBEsol": 843}, "harmonic_with_D_per_cm": 648, "normal_intensity_km_per_mol": {"r²SCAN+rVV10": 1.2, "rev-vdW-DF2": 1.9, "PBEsol": 1.7}, "in_plane_intensity_km_per_mol": {"PBEsol": 170}}, {"assignment": "wag of SiH₂ on Si", "at": "Si145", "share_percent": 48, "mixed_with": "wag of H on two Si (29%)", "modes": 1, "harmonic_per_cm": {"r²SCAN+rVV10": 805, "rev-vdW-DF2": 787, "PBEsol": 754}, "harmonic_with_D_per_cm": 593, "normal_intensity_km_per_mol": {"r²SCAN+rVV10": 23, "rev-vdW-DF2": 20, "PBEsol": 20}, "in_plane_intensity_km_per_mol": {"PBEsol": 240}}, {"assignment": "twist of SiH₂ on two Si", "at": "Si146", "share_percent": 41, "mixed_with": "wag of SiH₂ on two Si (34%)", "modes": 1, "harmonic_per_cm": {"r²SCAN+rVV10": 656, "rev-vdW-DF2": 632, "PBEsol": 618}, "normal_intensity_km_per_mol": {"r²SCAN+rVV10": 0.2, "rev-vdW-DF2": 0.1, "PBEsol": 0.1}, "in_plane_intensity_km_per_mol": {"PBEsol": 150}}, {"assignment": "wag of SiH₂ on two Si", "at": "Si146", "share_percent": 51, "mixed_with": "twist of SiH₂ on two Si (29%)", "modes": 1, "harmonic_per_cm": {"r²SCAN+rVV10": 646, "rev-vdW-DF2": 625, "PBEsol": 606}, "normal_intensity_km_per_mol": {"r²SCAN+rVV10": 1.4, "rev-vdW-DF2": 2.0, "PBEsol": 1.0}, "in_plane_intensity_km_per_mol": {"PBEsol": 330}}, {"assignment": "bend of SiH on Ge and two Si", "at": "Si11", "modes": 2, "harmonic_per_cm": {"r²SCAN+rVV10": 616, "rev-vdW-DF2": 587, "PBEsol": 579}, "range_per_cm": [610, 622], "harmonic_with_D_per_cm": 463, "normal_intensity_km_per_mol": {"r²SCAN+rVV10": 0.2, "rev-vdW-DF2": 0.1, "PBEsol": 0.1}, "in_plane_intensity_km_per_mol": {"PBEsol": 580}}, {"assignment": "rock of SiH₂ on Si", "at": "Si145", "share_percent": 45, "mixed_with": "wag of SiH₂ on Si (16%)", "modes": 1, "harmonic_per_cm": {"r²SCAN+rVV10": 520, "rev-vdW-DF2": 495, "PBEsol": 501}, "normal_intensity_km_per_mol": {"r²SCAN+rVV10": 13, "rev-vdW-DF2": 13, "PBEsol": 10}, "in_plane_intensity_km_per_mol": {"PBEsol": 60}}, {"assignment": "rock of SiH₂ on two Si", "at": "Si146", "share_percent": 26, "mixed_with": "wag of H on two Si (22%); motion of the slab's own bonds (16%)", "modes": 1, "harmonic_per_cm": {"r²SCAN+rVV10": 489, "rev-vdW-DF2": 474, "PBEsol": 462}, "normal_intensity_km_per_mol": {"r²SCAN+rVV10": 2.2, "rev-vdW-DF2": 2.5, "PBEsol": 1.5}, "in_plane_intensity_km_per_mol": {"PBEsol": 40}}, {"assignment": "Si–Si stretch of SiH₂ on two Si", "at": "Si146", "share_percent": 55, "mixed_with": "motion of the slab's own bonds (21%); Si–Si stretch of SiH₂ on Si (17%)", "modes": 1, "harmonic_per_cm": {"r²SCAN+rVV10": 460, "rev-vdW-DF2": 444, "PBEsol": 447}, "normal_intensity_km_per_mol": {"r²SCAN+rVV10": 0.0, "rev-vdW-DF2": 0.0, "PBEsol": 0.1}, "in_plane_intensity_km_per_mol": {"PBEsol": 31}, "bond_Å": {"r²SCAN+rVV10": 2.342, "rev-vdW-DF2": 2.353, "PBEsol": 2.344}, "force_constant_eV_per_Å2": 8.6}, {"assignment": "Si–Si stretch of SiH₂ on Si", "at": "Si145", "share_percent": 69, "modes": 1, "harmonic_per_cm": {"r²SCAN+rVV10": 406, "rev-vdW-DF2": 393, "PBEsol": 399}, "normal_intensity_km_per_mol": {"r²SCAN+rVV10": 1.3, "rev-vdW-DF2": 1.1, "PBEsol": 0.9}, "in_plane_intensity_km_per_mol": {"PBEsol": 11}, "bond_Å": {"r²SCAN+rVV10": 2.348, "rev-vdW-DF2": 2.36, "PBEsol": 2.347}, "force_constant_eV_per_Å2": 9.2}, {"assignment": "rock of SiH₂ on two Si", "at": "Si146", "share_percent": 19, "mixed_with": "motion of the slab's own bonds (35%); torsion of SiH₂ on Si (18%)", "coupling_percent": 7, "modes": 1, "harmonic_per_cm": {"r²SCAN+rVV10": 343, "rev-vdW-DF2": 330, "PBEsol": 325}, "harmonic_with_D_per_cm": 258, "normal_intensity_km_per_mol": {"r²SCAN+rVV10": 0.5, "rev-vdW-DF2": 0.8, "PBEsol": 0.1}, "in_plane_intensity_km_per_mol": {"PBEsol": 6.7}}], "agreement": "rev-vdW-DF2's wavenumbers lie a mean 3.6% below r²SCAN+rVV10's, and it agrees on the order of 34 of 34 pairs of bands 20 to 200 cm⁻¹ apart. PBEsol's wavenumbers lie a mean 4.4% below r²SCAN+rVV10's, and it agrees on the order of 33 of 34 pairs of bands 20 to 200 cm⁻¹ apart.", "positions_Å": "Si11 8.49 7.85 13.83; Si12 10.89 7.81 13.79; Si145 12.36 10.56 15.92; Si146 11.87 8.26 15.87; H147 8.04 7.88 15.25; H148 13.20 7.61 16.02; H149 11.03 7.90 17.04; H150 12.43 11.19 17.26; H151 13.57 10.88 15.13; H152 11.24 11.40 15.25"}, "difference_spectrum": {"about": "r²SCAN+rVV10's harmonic spectrum of the moving groups alone, after the step less before, for a field along the normal, with Gaussian lines 20 cm⁻¹ wide at half height. These are its largest peaks above 1070 cm⁻¹ that come from the bands given, each as the km/mol of one line of the same height. A band that only shifts makes a loss beside a gain, though one of the two can be too low or too weak to be listed. Gases aren't included. Nor are any groups that were held, whose intensities can change by as much or more, as an adsorbate screens or turns them.", "peaks": [{"per_cm": 2216, "gain": 44, "mostly": "antisymmetric Si–H stretch of SiH₂ on Si"}, {"per_cm": 2178, "gain": 7.8, "mostly": "Si–H stretch of SiH₂ on two Si"}, {"per_cm": 2151, "gain": 10, "mostly": "Si–H stretch of SiH on Ge and two Si"}, {"per_cm": 1777, "gain": 99, "mostly": "antisymmetric stretch of H on two Si"}]}, "notes": ["No bands were calculated before the step, where the reacting site has only bare atoms."], "run_times": ["r²SCAN+rVV10 relaxation in VASP, after a rough warm-up in PBEsol (152 atoms): 1,234 s on 32 vCPUs (AMD EPYC).", "r²SCAN+rVV10 force constants and dipole derivatives by finite differences in VASP, after a rough warm-up in PBEsol, 3 runs (152 atoms): 5,521 to 12,187 s each on 32 vCPUs (AMD EPYC, Intel Xeon).", "r²SCAN+rVV10 forces in two fields along the normal in VASP, after a rough warm-up in PBEsol (152 atoms): 1,784 s on 32 vCPUs (AMD EPYC).", "rev-vdW-DF2 relaxation in VASP, after a rough warm-up in PBEsol (152 atoms): 2,059 s on 16 vCPUs (AMD EPYC).", "rev-vdW-DF2 force constants and dipole derivatives by finite differences in VASP, after a rough warm-up in PBEsol, 2 runs (152 atoms): 7,210 to 11,651 s each on 16 vCPUs (AMD EPYC, Intel Xeon).", "rev-vdW-DF2 forces in two fields along the normal in VASP, after a rough warm-up in PBEsol (152 atoms): 1,216 s on 16 vCPUs (AMD EPYC).", "PBEsol relaxation in VASP, after a rough warm-up in PBEsol (152 atoms): 1,065 s on 16 vCPUs (Intel Xeon).", "PBEsol force constants and dipole derivatives by finite differences in VASP, after a rough warm-up in PBEsol, 2 runs (152 atoms): 4,267 to 6,618 s each on 16 vCPUs (AMD EPYC).", "PBEsol Born charges by perturbation theory in VASP, after a rough warm-up in PBEsol (152 atoms): 2,985 s on 16 vCPUs (AMD EPYC).", "PBEsol forces in two fields along the normal in VASP, after a rough warm-up in PBEsol (152 atoms): 843 s on 16 vCPUs (AMD EPYC)."]}